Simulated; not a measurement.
{"formula": "Ba3NI3", "space_group": "C2/m", "property": "refractive index and optical absorption", "method": {"name": "r²SCAN+rVV10 by independent particles, moved to HSE06's gap, without excitons, local fields, phonons or spin–orbit coupling", "program": "dft", "known_error": "In our tests on 54 crystals with direct gaps over 1.2 eV, it missed the refractive index measured below the gap by 3% on average, while Abbe numbers were about a quarter too high, and absorption near the edge was often only half the measured."}, "notes": ["If p, d or f levels of I form a band edge, spin–orbit coupling mixes them, which can brighten a weak or forbidden transition, though not one that parity forbids, and can shrink the spread between polarisations.", "The onsets share the error of HSE06's gap. In our tests on 150 semiconductors to which it gave 1 to 4 eV, HSE06 missed the measured gap by 0.3 eV on average, and was up to about 1 eV too narrow in ionic ones.", "The remaining notes are on the crystal's structure and ground state.", "The gap in r²SCAN+rVV10 is typically 20 to 30% too narrow, by our tests."], "values": {"refractive_index_at_long_wavelengths": 2.03, "electronic_permittivity": 4.1, "refractive_index_at_589_nm": 2.12, "refractive_index_at_589_nm_by_polarisation": {"at 22° from c": 2.06, "at 36° from a": 2.13, "along b": 2.16}, "birefringence_at_long_wavelengths": 0.069, "birefringence_at_589_nm": 0.099, "abbe_number": 14, "onset_of_direct_absorption_at_1_per_μm_eV": 3.12, "onset_above_band_gap_eV": 0.38, "onset_of_direct_absorption_at_10_per_μm_eV": 3.6, "direct_absorption_at_589_nm_per_μm": 0, "efficiency_of_an_ideal_solar_cell_0.5_μm_thick_by_direct_absorption_percent": 3.5}, "structure": {"cell": {"a": 9.543, "b": 14.145, "c": 8.577, "beta": 103.51}, "sites": [["Ba", "4i", 0.1024, 0, 0.3455], ["Ba", "8j", 0.2136, 0.3609, 0.2244], ["N", "4i", 0.1661, 0, 0.6529], ["I", "4g", 0, 0.1662, 0], ["I", "4h", 0, 0.2619, 0.5], ["I", "4i", 0.3879, 0, 0.1542]], "relaxed_in": "r²SCAN+rVV10", "starting_structure": "a calculated one from the Open Quantum Materials Database"}, "ground_state": {"method": "r²SCAN+rVV10", "program": "dft", "energy_above_hull_meV_per_atom": 0, "magnetic_order": "none"}, "notes_on_the_results": {"notes": ["Every transition is moved up by 0.59 eV, which makes the least direct gap 2.86 eV, as in HSE06. The band gap in HSE06 is 2.74 eV, and without phonons nothing is absorbed between the two.", "The transition across r²SCAN+rVV10's least direct gap, at Γ, is forbidden or nearly so: its Kane energy 2|p|²/m is under 0.01 eV. The first transition at that point whose mean Kane energy is 1 eV or more lies 1.72 eV higher.", "Some polarisation reaches 1 per μm at 3.06 eV, and at 3.26 eV all of them do, a spread of 0.20 eV. The first polarisation lies along b and the last at 18° from c, 90° apart.", "Up to 10 eV, the mean ε₂, smoothed by 0.1 eV, has peaks of 2.2 at 4.4 eV and 6.8 at 6.8 eV.", "Sunlight (AM1.5G) offers 3.6 mA/cm² above the band gap of 2.74 eV, of which a film 500 nm thick on a mirror, with no reflection at its front, absorbs 1.6 by direct transitions. With only the radiative loss of a perfect absorber with that gap, a film's efficiency would be 3.5%."]}, "run_times": {"this_property": ["HSE06 single point with band energies (14 atoms, 3×3×3 k-mesh, bands at 6 k-points): 20 s on 32 vCPUs (Intel Xeon).", "r²SCAN+rVV10 single point with independent-particle optics (14 atoms, 36 k-points, 18-point k-mesh for the optics, 210 bands, k·p interpolation between the k-points): 2.0 min on 4 vCPUs (Intel Xeon).", "r²SCAN+rVV10 single point with independent-particle optics (14 atoms, 36 k-points, 1 k-point for the optics, 61 empty bands): 66 s on 4 vCPUs (Intel Xeon).", "Together these used 23 vCPU-minutes."]}}